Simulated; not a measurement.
{"formula": "HoPO4", "space_group": "I4_1/amd", "property": "the thermal expansion, the Grüneisen parameter, and the volume and bulk modulus when warm", "method": {"name": "quasi-harmonic phonons, starting from the crystal as relaxed in r²SCAN", "program": "The DFT code; the learned potential PET-OMat", "settings": {"functional": "r2SCAN", "axes": false}, "run_in": "r²SCAN", "by_quantity": ["bulk modulus: r²SCAN, Reuss's bound at 300 K", "Grüneisen parameter: r²SCAN, quasi-harmonic to first order, at 300 K", "heat capacity: r²SCAN, quasi-harmonic to first order, at constant pressure, with the electrons' part, if any, at 300 K", "linear thermal expansion: r²SCAN, quasi-harmonic to first order, at 300 K; a mean over directions", "mean linear thermal expansion: r²SCAN, quasi-harmonic to first order; a mean over directions"], "in_general": "Phonons at a few wavevectors are calculated with the crystal pulled and pushed, after relaxing it in the chosen functional. Grüneisen's relation gives the expansion, at the volume of 0 K. Further anharmonicity and magnetic disorder are left out. For 50 simple crystals at 300 K, PBEsol and r²SCAN were typically 5–10% off measurement, and one time in ten a quarter off (Adachi, 2009; Corruccini and Gniewek, 1961; others). The DFT code gives the forces and stresses. Our own scripts take the compliance and the phonons by finite differences, and sum over the modes. Learned potentials, on structures that they relaxed, usually guide the choice of wavevectors and swelling.", "caveats": ["Learned potentials only chose its wavevectors and screened its stability.", "This first-order formula was chosen here over the full quasi-harmonic one because it matched measured expansions better, and this crystal may have been among those compared.", "Our PAW files hold the 4f electrons of Ho in the core, as those of a trivalent ion, so its 4f moments and levels are left out unless a method treats that shell by name."]}, "values": {"mean_linear_thermal_expansion_at_300_K_by_r²SCAN_in_10⁻⁶/K": 4.1, "mean_linear_thermal_expansion_from_300_to_1000_K_by_r²SCAN_in_10⁻⁶/K": 5.2, "mean_Grüneisen_parameter_at_300_K_by_r²SCAN": 0.8, "thermal_pressure_coefficient_at_300_K_by_r²SCAN_in_MPa/K": 1.87, "Reuss_bulk_modulus_at_300_K_by_r²SCAN_in_GPa": "148.5 (and 155.1 at 0 K without vibrations)", "heat_capacity_at_constant_pressure_at_300_K_by_r²SCAN_in_J/(K·mol_of_atoms)": 16.6, "volume_at_300_K_with_vibrations_by_r²SCAN_in_Å³_per_atom": "11.85 (and 11.76 without them)", "mean_linear_thermal_expansion_at_300_K_in_the_full_quasi-harmonic_approximation_by_r²SCAN_in_10⁻⁶/K": 4.2, "share_of_the_positive_part_of_the_expansion_at_300_K_that_modes_with_a_negative_Grüneisen_parameter_cancel_by_r²SCAN_in_%": 13}, "structure": {"origin_choice": 2, "cell": {"a": 6.862, "c": 5.993}, "sites": [["Ho", "4a", 0, 0.75, 0.125], ["P", "4b", 0, 0.25, 0.375], ["O", "16h", 0, 0.0746, 0.2146]], "relaxed_in": "r²SCAN", "starting_structure": "a measured one from the Crystallography Open Database"}, "notes_on_the_results": {"notes": ["Thermal expansion, quasi-harmonic to first order, in the DFT code with r²SCAN. The phonons are frozen waves at 3 special wavevectors, in supercells of up to 48 atoms, with the crystal pulled and pushed by up to 0.8%. As a check, a set that samples the zone more coarsely (2 special wavevectors, in supercells of up to 24 atoms) gives a mean coefficient of 4.3 × 10⁻⁶/K and a mean Grüneisen parameter of 0.83. Both sets were chosen by the learned potential PET-OMat, which gives 4.9 × 10⁻⁶/K for the mean coefficient, on a structure that the potential relaxed and DFT didn't.", "At 300 K the mean linear coefficient is 4.1 × 10⁻⁶/K. The mean coefficient is 1.8 at 100 K, 3.3 at 200 K, 4.7 at 400 K, 5.0 at 500 K, 5.4 at 700 K, 5.7 at 1000 K and 5.8 at 1300 K, and averages 5.2 from 300 to 1000 K. The modes and the stiffness are kept as at 0 K, so a real crystal's coefficient usually rises further when hot.", "At 300 K the coefficient is the mean Grüneisen parameter, 0.80, times the heat capacity, 2.32 J/(K cm³), over three times the bulk modulus, 150.2 GPa by Reuss's bound, all at the volume that zero-point motion gives at 0 K. The first two multiply to the thermal pressure coefficient, by which the pressure rises at fixed volume: 1.87 MPa/K. The full quasi-harmonic approximation, which lets the crystal soften as it swells and here, as a simplification, takes each frequency as a straight line in the strain, gives 4.2 × 10⁻⁶/K, and in insulators tends to overshoot.", "The lowest third of the modes, at 161 cm⁻¹ on average and with 47% of their kinetic energy on Ho, have a Grüneisen parameter of 0.78, and add 1.9 × 10⁻⁶/K to the mean coefficient. For the middle third (388 cm⁻¹, 85% on O) those are 0.92 and 1.8, and for the highest (888 cm⁻¹, 71% on O) 0.57 and 0.4. In the coarser set of wavevectors the parameters differ from these by up to 0.06, and the frequencies by up to 1%. Modes with a negative Grüneisen parameter cancel 13% of what the rest adds. In the coarser set that share is 11%.", "Zero-point motion changes the static crystal's volume by +0.58%, and warming to 300 K by a further +0.21%, which makes 11.85 Å³ per atom. That takes the bulk modulus from the static crystal's 155.1 GPa to 148.5. The heat capacity at 300 K is 16.5 J/(K·mol of atoms) at constant volume, and 16.6 at constant pressure.", "The calculated modes' frequencies follow, in cm⁻¹ at the volume of 0 K, with each one's Grüneisen parameter under an even pressure in brackets. At q = (1/2, 0, 0), which stands for 50.0% of the zone: 41 (−1.88), 82 (0.97), 128 (1.52), 135 (2.36), 137 (2.69), 142 (1.26), 165 (−1.85), 193 (0.42), 198 (2.37), 206 (0.02), 224 (−0.44), 237 (0.50), 274 (1.25), 292 (1.20), 298 (2.37), 302 (1.88), 321 (1.61), 322 (0.97), 351 (0.20), 392 (0.22), 507 (0.42), 513 (0.11), 535 (0.40), 550 (0.33), 558 (0.30), 576 (0.33), 639 (0.52), 651 (0.52), 979 (0.86), 982 (0.84), 987 (0.86), 1016 (0.84), 1026 (0.76), 1049 (0.79), 1075 (0.78), 1110 (0.80). At q = (0, 0, 1/2), which stands for 25.0% of the zone: 2 × 81 (1.31), 2 × 119 (0.03), 153 (−2.55), 161 (1.13), 179 (0.87), 2 × 184 (0.47), 2 × 205 (2.39), 242 (−0.28), 280 (1.04), 2 × 297 (2.37), 313 (0.73), 338 (−0.14), 2 × 344 (1.10), 396 (0.23), 491 (0.42), 518 (0.61), 2 × 520 (0.16), 2 × 565 (0.31), 660 (0.50), 678 (0.51), 986 (0.87), 987 (0.87), 2 × 994 (0.82), 2 × 1015 (0.78), 1044 (0.82), 1175 (0.71). At q = (1/2, 1/2, 1/2), which stands for 25.0% of the zone: 2 × 120 (2.10), 2 × 129 (2.41), 2 × 170 (−0.08), 2 × 170 (1.18), 2 × 198 (0.89), 2 × 230 (0.43), 2 × 290 (0.80), 2 × 306 (1.45), 2 × 322 (1.40), 2 × 372 (0.18), 2 × 504 (0.55), 2 × 538 (0.19), 2 × 558 (0.25), 2 × 664 (0.54), 2 × 975 (0.86), 2 × 1008 (0.83), 2 × 1016 (0.86), 2 × 1113 (0.72). Here q is in the reciprocal axes of the conventional cell.", "In DFT the crystal is stable at the wavevectors that were calculated, near the volume that zero-point motion gives it, and hasn't been tested elsewhere. It is stable throughout the zone in the learned potential PET-OMat, on a structure that the potential relaxed and DFT didn't. Left out are defects, melting and other changes of phase, and any anharmonicity beyond the modes' shift with strain."]}, "run_times": {"this_calculation": ["The learned potential PET-OMat, relaxation, and quasi-harmonic phonons in supercells (12-atom unit cell): 48 s on 4 vCPUs (AMD EPYC).", "r²SCAN single point, 28 runs: from 9 s (12 atoms, 192 k-points) to 46 s (24 atoms, 36 k-points) on 4 vCPUs (Intel Xeon), summing to 12 min.", "r²SCAN single point, 24 runs (48 atoms): from 11 s to 37 s (both of those: 16 k-points) on 16 vCPUs, summing to 8.3 min.", "Together these used 3.1 vCPU-hours."]}}